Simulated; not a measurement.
{"formula": "Pb2CoTeO6", "space_group": "P-1", "property": "orbital make-up of the electronic states", "method": {"name": "r²SCAN+U (U = 2.3 eV on Co), with Löwdin's projections of the states", "program": "our DFT code", "known_error": "In our tests on eleven compounds of Cr to Ni, VASP's U, which acts on other orbitals than our DFT code's, gave the d states 1 to 9 points more of the valence edge, in one made the lowest empty state another band's, and moved the d states' centre up by up to 0.4 eV and the anion's p down by up to 0.6 in the five where those were compared, while another choice of orbitals often changes a share by 10 to 60% of itself."}, "notes": ["Our DFT code projects the states on free atoms' orbitals, made orthogonal by Löwdin's method, and our own script averages over energy, so counts and shares are approximate.", "A shell's centre is the mean energy of the middle 80% of its filled states, over all its element's atoms, and its marks are the means around their 10% and 90% points. Its count includes its share of the bonds, so a formally empty shell has one too.", "What a shell has below the lowest energy that is counted, as in the 2s bands of N, O and F, is left out, so its count can be short.", "Energies are from the valence-band top, and states are counted down to −12 eV, or −17 for Pb 6s and Te 5s. A shell may have gaps between its marks, so its centre is a mean and needn't be a level. Weight in a distant band can pull a mark far out, and the centre too.", "The U lowers the filled states of the shell that it acts on and raises the empty ones, so these figures depend on its size.", "The shares of the highest filled and the lowest empty state are means over any states that are degenerate with them. Those within 0.3 eV can differ, since a flatter band nearby can outweigh that state.", "The rest of the states lies in shells that aren't named, such as most elements' outer s, or in no orbital, as between the atoms. Most metals' empty p shells aren't projected on, so their neighbours' counts and shares take in part of that weight.", "These states are calculated without spin–orbit coupling, which would split Pb 6p and Te 5p.", "The remaining notes are on the crystal's structure and ground state.", "In our tests on oxides, the gap in r²SCAN with a U missed measured ones by 0.5 eV on average, and was about as often too wide as too narrow.", "r²SCAN+U can choose the wrong magnetic order, or give one to a crystal that really has none.", "With a U, an order of the d orbitals can distort a crystal far more than it really does."], "caution": "The crystal's structure or ground state is in some doubt; see the notes after the results.", "structure": {"cell": {"a": 5.638, "b": 5.659, "c": 5.66, "alpha": 60.42, "beta": 60.98, "gamma": 60.25}, "sites": [["Pb", "2i", 0.2463, 0.2514, 0.2583], ["Co", "1a", 0, 0, 0], ["Te", "1h", 0.5, 0.5, 0.5], ["O", "2i", 0.2222, 0.3011, 0.714], ["O", "2i", 0.2459, 0.7816, 0.6952], ["O", "2i", 0.3157, 0.7347, 0.2068]], "relaxed_in": "r²SCAN+U (U = 2.3 eV on Co)", "starting_structure": "a calculated one from the Materials Project"}, "values": {"filled_shells": {"Pb 6s": {"electrons_per_atom": 1.9, "centre_eV": -5.55, "lower_mark_eV": -7.4, "upper_mark_eV": -0.6}, "Pb 6p": {"electrons_per_atom": 0.9, "centre_eV": -3.36, "lower_mark_eV": -5.6, "upper_mark_eV": -1.5}, "Co 3d": {"electrons_per_atom": 7.1, "centre_eV": -2.71, "lower_mark_eV": -5.2, "upper_mark_eV": -0.4}, "Te 5s": {"electrons_per_atom": 0.7, "centre_eV": -9.91, "lower_mark_eV": -10.3, "upper_mark_eV": -7.8}, "Te 5p": {"electrons_per_atom": 1.2, "centre_eV": -5.94, "lower_mark_eV": -6.8, "upper_mark_eV": -3.7}, "O 2p": {"electrons_per_atom": 5.0, "centre_eV": -2.73, "lower_mark_eV": -6.4, "upper_mark_eV": -0.7}}, "shares_within_0.3_eV_of_the_valence_band_top_percent": {"O 2p": 54, "Co 3d": 33, "Pb 6s": 10, "Pb 6p": 1, "the rest": 1}, "shares_within_0.3_eV_of_the_conduction_band_bottom_percent": {"O 2p": 35, "Te 5s": 30, "Pb 6s": 3, "Co 3d": 2, "Pb 6p": 1, "the rest": 29}, "shares_of_the_highest_filled_state_percent": {"O 2p": 53, "Co 3d": 36, "Pb 6s": 9, "Pb 6p": 1, "the rest": 1}, "shares_of_the_lowest_empty_state_percent": {"O 2p": 35, "Te 5s": 30, "Pb 6s": 3, "Co 3d": 1, "the rest": 30}}, "ground_state": {"method": "r²SCAN+U", "program": "our DFT code", "energy_above_hull_meV_per_atom": 27, "magnetic_order": "antiferromagnetic"}, "notes_on_the_results": {"notes": ["The remaining notes are on the crystal's structure and ground state.", "The crystal's relaxation began in space group C2/m with 10 atoms in the primitive cell, and didn't keep that symmetry.", "The electrons with a U may settle in several states, and this is the lowest that a search found in this cell."]}, "run_times": {"this_property": ["Our DFT code, r²SCAN+U single point with density of states (20 atoms, 75 k-points, 700-point k-mesh for the density of states, spin-polarised): 2.5 min on 16 vCPUs (AMD EPYC)."]}}